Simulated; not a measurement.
{"formula": "CdS", "space_group": "P6_3mc", "property": "relaxed structure and ground state", "method": {"name": "B3LYP", "program": "dft", "in_general": "The crystal is relaxed with density functional theory in a plane-wave PAW code, using B3LYP, a hybrid functional that was fitted to molecules, with a fifth of exact exchange, with spin. DFT starts from a learned potential's guess (PET-MAD or PET-OMat) where that lies near the starting structure, and from the starting structure too where the guess goes far. A few collinear magnetic orders are tried wherever a moment survives, and the relaxation keeps the starting symmetry unless such an order lowers it. All this is at 0 K, for perfectly ordered crystals, without zero-point energy, spin–orbit coupling, a Hubbard U or long-range dispersion forces. Here r²SCAN relaxes each crystal first and searches its magnetic orders. B3LYP then relaxes it again on a coarser k-mesh, and its energy is corrected to the usual mesh by the change that r²SCAN shows between the two. In HSE06, where we tested it, that leaves an error of about 2 meV per atom in an insulator, and up to 20 in a metal. Where both functionals give a crystal no moments and a gap of over 0.15 eV, and r²SCAN shows that the coarser mesh displaces its structure, that is corrected in the same way."}, "values": {"volume_Å3_per_atom": 26.63, "density_g_per_cm3": 4.5, "formation_energy_eV_per_atom": -0.83, "band_gap_eV": 2.28, "least_direct_gap_eV": 2.28, "magnetic_order": "none"}, "structure": {"cell": {"a": 4.227, "c": 6.885}, "sites": [["Cd", "2b", "1/3", "2/3", 0], ["S", "2b", "1/3", "2/3", 0.3763]], "relaxed_in": "B3LYP", "starting_structure": "a measured one from the Crystallography Open Database", "before_relaxation": {"space_group": "P6_3mc", "cell": {"a": 4.15, "c": 6.737}, "sites": [["Cd", "2b", "1/3", "2/3", 0], ["S", "2b", "1/3", "2/3", 0.375]]}}, "measured": ["Measured at an unlisted temperature: a = 4.150 Å and c = 6.737 Å (Ulrich and Zachariasen, Zeitschrift für Kristallographie, 1925; COD 1011054). Cells that old were often given in kX units, and so may be 0.2% too short. The relaxed volume is 6.0% larger. In the measured cell, the relaxed fractional coordinates put every atom within 0.01 Å of its measured place."], "notes_on_the_results": {"notes": ["Relaxed CdS: space group P6_3mc, 4 atoms in the primitive cell, 26.63 Å³ per atom, 4.50 g/cm³", "Neighbours: Cd has 4 S (3 at 2.58 and 1 at 2.59 Å) [CdS₄ tetrahedron]. S has 4 Cd (3 at 2.58 and 1 at 2.59 Å).", "Formation energy: −0.830 eV per atom, from hcp Cd (space group P6_3/mmc) and orthorhombic S₈ (space group Fddd).", "Magnetism: no moments.", "r²SCAN had relaxed the crystal to 25.40 Å³ per atom.", "Band gap (B3LYP): 2.28 eV, direct, at Γ. On this structure r²SCAN's gap is 1.51 eV, and direct."]}, "run_times": {"this_calculation": ["r²SCAN single point, 4 runs (4 atoms): from 2 s (75 k-points) to 11 s (144 k-points, spin-polarised) on 4 vCPUs (Intel Xeon), summing to 22 s.", "r²SCAN relaxation (4 atoms, 144 k-points, 4 steps): 8 s on 4 vCPUs (Intel Xeon).", "B3LYP relaxation (4 atoms, 75 k-points, 4 steps): 2.1 min on 16 vCPUs (Intel Xeon).", "r²SCAN single point with band energies, 2 runs (4 atoms, 144 k-points): 3 s (bands at 3 k-points) and 5 s (bands at 64 k-points) on 4 vCPUs (Intel Xeon).", "B3LYP single point (4 atoms, 144 k-points): 10 s on 16 vCPUs (Intel Xeon).", "Together these used 38 vCPU-minutes."]}}